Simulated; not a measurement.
{"property": "binding energies and charge levels of a defect pair", "host": "bulk 2H-WSe₂", "formula": "WSe2", "space_group": "P6_3/mmc", "defect": "Cl on a site of Se next to P on a site of Se", "symbol": "Cl_Se–P_Se", "method": "The defects' values and the gaps are calculated by DFT, and not measured. The main ones are the hybrid HSE06's, with r²SCAN's beside them where those were obtained. The program is the DFT code, a plane-wave PAW code, at 420 eV, with one mean-value k-point in each supercell. In every functional the cell is held at the measured lattice, and the host's sites and the distances between them are r²SCAN's. At each charge r²SCAN relaxed many starts in the small cell (sites, bonds made or broken, spins and random moves), and the best of those in the main cell. HSE06 then relaxed the best few at the charges that might be stable, with further starts where a carrier might settle on one atom. Charged cells have Kumagai and Oba's correction (Phys. Rev. B 89, 195205), by our own code, with the static permittivity. Band edges are the perfect crystal's in the same functional, a hybrid's from a coarse mesh plus r²SCAN's change to a fine one, and they aren't shifted to the measured gap. As a check of the size, r²SCAN's lowest structures were relaxed again in the large cell. There is no spin–orbit coupling, dispersion term or vibrational energy. Each run's spin is collinear and fixed. Open shells with no net spin were tried only on dangling bonds in a covalent crystal, or where some moments had turned over by themselves. Holes on separate anions were mostly tried only with parallel spins, so their net spin is undecided.", "known_error": "Against 60 measured levels of pairs, most of them in Si and none a deep one in an oxide, this method's HSE06 missed by 0.09 eV on average and by at most 0.42, so close levels or spins may be in the wrong order, and 14 of the 60 came out metastable or at or beyond a band's edge. Against 18 measured binding energies HSE06 missed by 0.21 eV on average and by at most 0.74, nearly always binding too strongly. Other functionals' values weren't checked against measurements. Levels in wide-gap oxides and nitrides are probably less sure, since they move with the share of exact exchange. The large cell moved about 95% of r²SCAN's levels and bindings by 0.09 eV or less, though it tends to move a layered host's further. Searching 61 defects again, with three times the random moves, found a lower state in HSE06 for 5 of them, by 0.2 to 0.5 eV, and at 7 of 183 stable charges.", "definitions": "The two parts are nearest neighbours of their kinds of site, and an interstitial lies beside its partner or on an atom beside it. A binding energy is the separate parts' energy less the pair's, so it's positive where they attract. At a fixed charge the parts share it in the cheapest way that their counted states allow, which may leave a hole (h⁺) or an electron (e⁻) to the crystal. At a given Fermi level each has its own stable charge, and electrons come and go at that level. A neutral defect is the lowest of its neutral state and its charged ones with their carriers given to the crystal, at the band's edge or self-trapped. Each charge has the lowest sites, shape and spin that were found for it, so a level may join states on unlike sites. Levels are thermodynamic. Stable charges, structures and unlabelled values are HSE06's. A level at or just beyond an edge is of a localised state, and may lie inside the real gap, above all where HSE06's is too narrow. Another functional's values are for the same charges, from its own valence band, and may lie outside its own gap. They're left out where no such state was obtained in it, or its lowest isn't counted. A state isn't counted if a carrier has over 30% of its weight spread on the far half of the atoms, so shallow, hydrogen-like levels are missing, and such a donor or acceptor shows as charged across the gap. Nor is one in which the host breaks down at an extreme charge, by joining its anions with more holes than the parts bring or by further atoms leaving their sites, though most that have a milder charge's shape do count, as do most pairs with v_O at +2. Such states weren't searched in full. A state's energy is its cell's less the perfect cell's, with its electrons exchanged at the valence band's top and no reservoir for its atoms. Its nearest atoms are in Å from its middle. An atom's moment is the spin in its share of the cell, which can be a neighbour's dangling bond's. A small v is a vacancy.", "notes_with_values_in_HSE06_unless_they_name_another_method": [], "band_gap_eV": {"HSE06": 1.45, "r2SCAN": 1.1}, "binding_energies": {"at_fixed_charge": [{"reaction": "Cl_Se(+1) + P_Se(-1) → Cl_Se–P_Se(0)", "binding_eV": {"HSE06": 0.5, "r2SCAN": 0.49, "r2SCAN_in_the_large_cell": 0.45}}], "by_fermi_level_in_HSE06": [{"fermi_level": "the valence band's top", "reaction": "Cl_Se(+1) + P_Se(0) + e⁻ → Cl_Se–P_Se(0)", "binding_eV": {"HSE06": 0.36}}, {"fermi_level": "mid-gap", "reaction": "Cl_Se(+1) + P_Se(-1) → Cl_Se–P_Se(0)", "binding_eV": {"HSE06": 0.5}}, {"fermi_level": "the conduction band's bottom", "reaction": "Cl_Se(0) + P_Se(-1) → Cl_Se–P_Se(0) + e⁻", "binding_eV": {"HSE06": 0.31}}], "between_neutral_defects_in_HSE06": {"binding_eV": {"HSE06": 1.61}, "with_their_carriers_in_the_crystal": []}, "further_apart_in_r2SCAN": {"charge": 0, "about": "Some pairings beyond nearest neighbours, on the nearest pair's kinds of site, each relaxed once at its spin, with no search. A negative energy means that it's bound more strongly.", "pairings": [{"sites_apart_Å": 4.68, "energy_above_the_nearest_pair_eV": {"r2SCAN": 0.04}}, {"sites_apart_Å": 4.68, "energy_above_the_nearest_pair_eV": {"r2SCAN": 0.05}}, {"sites_apart_Å": 4.93, "energy_above_the_nearest_pair_eV": {"r2SCAN": 0.3}}, {"sites_apart_Å": 4.93, "energy_above_the_nearest_pair_eV": {"r2SCAN": 0.31}}]}}, "stable_charges_in_HSE06": [0], "charge_transition_levels": [], "parts_alone": {"Cl_Se": {"stable_charges_in_HSE06": [1, 0], "charge_transition_levels": [{"transition": "(+1/0)", "above_valence_band_eV": {"HSE06": 1.25}, "below_conduction_band_in_HSE06_eV": 0.2}], "levels_at_or_just_beyond_an_edge_in_HSE06": [{"transition": "(0/-1)", "above_valence_band_eV": {"HSE06": 1.5}, "below_conduction_band_in_HSE06_eV": -0.05}]}, "P_Se": {"stable_charges_in_HSE06": [0, -1], "charge_transition_levels": [{"transition": "(0/-1)", "above_valence_band_eV": {"HSE06": 0.15, "r2SCAN": 0.07, "r2SCAN_in_the_large_cell": 0.07}, "below_conduction_band_in_HSE06_eV": 1.3}]}}, "states": [{"method": "HSE06", "charge": 1, "stable_for_fermi_levels_eV": null, "net_spin_μB": 1, "structure": "One Cl lies on a 3-fold site of Se, with 3 W at 2.45 Å. One P lies on a 3-fold site of Se, with 3 W at 2.40 Å. Those two atoms are 3.90 Å apart. Its largest moments, in μB, are 0.20 on P.", "energy_eV": {"HSE06": 9106.405}, "of_which_Kumagai_Oba_correction_eV": 0.049}, {"method": "HSE06", "charge": 0, "stable_for_fermi_levels_eV": [0.0, 1.45], "net_spin_μB": 0, "structure": "One Cl lies on a 3-fold site of Se, with 3 W at 2.45 Å. One P lies on a 3-fold site of Se, with 3 W at 2.43 Å. Those two atoms are 3.16 Å apart.", "energy_eV": {"HSE06": 9106.013}, "of_which_Kumagai_Oba_correction_eV": 0, "nearest_atoms": ["Cl 0.00 0.00 1.58", "P 0.00 0.00 -1.58", "W 0.00 1.86 -0.01", "W -1.61 -0.93 -0.02", "W 1.61 -0.93 -0.02", "Se -3.25 -0.01 -1.67", "Se 1.61 2.82 -1.67", "Se 3.25 -0.01 -1.67", "Se -1.64 -2.81 -1.67", "Se -1.62 2.82 -1.67", "Se 1.64 -2.81 -1.67", "Se 1.64 2.84 1.64", "Se 3.28 0.00 1.64", "Se -3.28 0.00 1.64", "Se -1.63 -2.84 1.64", "Se 1.64 -2.84 1.64", "Se -1.64 2.84 1.64"], "next_state_found": {"method": "HSE06", "higher_by_eV": {"HSE06": 0.08}, "net_spin_μB": 0, "structure": "One Cl lies on a 3-fold site of Se, with 3 W at 2.45 to 2.46 Å. One P lies on a 3-fold site of Se, with 3 W at 2.43 Å. Those two atoms are 3.26 Å apart."}}, {"method": "HSE06", "charge": -1, "stable_for_fermi_levels_eV": null, "net_spin_μB": 1, "structure": "One Cl lies on a 3-fold site of Se, with 3 W at 2.46 to 2.83 Å and 2 Se at 3.13 Å. One P lies on a 3-fold site of Se, with 3 W at 2.43 Å. Those two atoms are 3.67 Å apart. Its largest moments, in μB, are 0.70 on W and 0.11 on Cl.", "energy_eV": {"HSE06": 9107.77}, "of_which_Kumagai_Oba_correction_eV": 0.211}, {"method": "HSE06", "charge": -2, "stable_for_fermi_levels_eV": null, "net_spin_μB": 0, "structure": "One Cl lies on a 3-fold site of Se, with 3 W at 2.52 Å and 2 Se at 3.24 Å. One P lies on a 3-fold site of Se, with 3 W at 2.43 Å. Those two atoms are 3.59 Å apart.", "energy_eV": {"HSE06": 9109.376}, "of_which_Kumagai_Oba_correction_eV": 0.555}], "search": {"charges_tried": [-4, -3, -2, -1, 0, 1, 2], "r2SCAN_relaxations_in_the_small_cell": 296, "r2SCAN_relaxations_in_the_main_cell": 28, "HSE06_relaxations": 6}, "host_crystal": {"lattice": "measured (Schutte et al., Journal of Solid State Chemistry, 1987, doi:10.1016/0022-4596(87)90057-0), with the atoms relaxed in r²SCAN", "primitive_cell_Å": ["3.2820 0.0000 0.0000", "-1.6410 2.8423 0.0000", "0.0000 0.0000 12.9600"], "atoms_Å": ["W 0.0000 1.8949 3.2400", "W 1.6410 0.9474 9.7200", "Se 0.0000 1.8949 8.0526", "Se 1.6410 0.9474 4.9074", "Se 1.6410 0.9474 1.5726", "Se 0.0000 1.8949 11.3874"], "static_permittivity_in_r2SCAN_xx_yy_zz": [14.7, 14.7, 6.8], "supercells": {"small": {"atoms": 72, "nearest_image_Å": 11.4}, "main": {"atoms": 120, "nearest_image_Å": 13.1, "matrix": [[0, -4, 0], [1, 0, 1], [-5, -3, 0]], "k_point": [0.23, 0.27, 0.25]}, "large": {"atoms": 240, "nearest_image_Å": 18.3}}}, "run_times": ["search of many r²SCAN relaxations, four at a time, in the small cell, 11 runs (72 atoms): 1,490 to 4,019 s each on 16 vCPUs (AMD EPYC, Intel Xeon).", "r²SCAN relaxation, in the main cell, 35 runs: 88 to 783 s each on 8 vCPUs (AMD EPYC, Intel Xeon).", "HSE06 band edges, in the primitive cell (6 atoms): 15 s on 32 vCPUs (AMD EPYC).", "r²SCAN band edges, in the primitive cell, 2 runs (6 atoms): 6 to 10 s each on 32 vCPUs (AMD EPYC).", "HSE06 relaxation, in the main cell, 7 runs: 8 to 46 s each on one H100.", "r²SCAN relaxation, in the large cell, 2 runs: 6 to 8 s each on one H100."]}